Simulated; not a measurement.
{"formula": "LaY3O6", "space_group": "Ia-3", "property": "lattice thermal conductivity", "of": {"temperature_K": 300}, "method": {"name": "the phonons' Boltzmann equation with three-phonon, four-phonon and isotope scattering, and wave-like tunnelling between branches, on forces from r²SCAN", "program": "The DFT code, phono3py 4.13 and FourPhonon 1.3, with our own scripts for the force constants", "known_error": "In our test of r²SCAN near 300 K on 44 crystals that are bonded in three dimensions, it lay typically 13% above single crystals' measured values and 50% above polycrystals', and one in ten was off by a factor of 2."}, "notes": ["The conductivity is the ordered model's. Scattering by disorder is left out, so the disordered alloy's may be several times lower, above all where it mixes unlike masses.", "The conductivity is a mean over directions, for the perfect lattice as it is at 0 K, whether or not that survives to this temperature.", "The force constants were fitted to the forces in 36 randomly displaced supercells, with Born charges found by perturbation theory with r²SCAN.", "The strongest bonds set the cubic forces' share, which says little of a loosely held atom.", "The carriers' medians are weighted by the heat that each mode carries, and that of the free path needn't be the product of the other two. These medians follow whichever modes still carry the heat, so more scattering can raise them.", "Branches are counted from the lowest at each wavevector.", "The phonons' mesh has 125 wavevectors, and a listed mode's share of the heat is that of all its equivalent wavevectors together. The modes nearest Γ also stand for the longer waves that the mesh misses, so their shares, and those of the lowest frequencies, depend on the mesh.", "Tunnelling between branches is in the conductivity, and is left out of the shares of the heat and of the medians. Tunnelling isn't calculated again for any figure in grains, with one isotope or without four-phonon scattering.", "The grains' walls are taken to scatter every phonon.", "Wavevectors q are in the reciprocal axes of the conventional cell.", "The remaining notes are on the crystal's structure and ground state.", "The gap in r²SCAN is typically 20 to 30% too narrow, by our tests."], "values": {"conductivity_W_per_m_K": 7.1, "isotopically_pure_conductivity_W_per_m_K": 7.1, "conductivity_in_100_nm_grains_W_per_m_K": 3.9, "lattice_thermal_diffusivity_mm2_per_s": 3.3, "isochoric_heat_capacity_MJ_per_m3_K": 2.17, "heat_carriers": {"median_free_path_nm": 87, "median_speed_km_per_s": 2.9, "median_lifetime_ps": 26, "percent_of_heat_capacity_that_carries_half_the_heat": 0.58}, "frequency_below_which_heat_is_carried_cm-1": {"50%": 51, "90%": 133}, "percent_of_heat_by_frequency_cm-1": {"0 to 40": 28, "40 to 60": 36, "60 to 80": 12, "80 to 100": 9, "100 to 120": 4, "120 to 140": 2, "140 to 160": 2, "160 to 180": 2, "180 to 200": 1, "over 200": 4}, "percent_of_heat_by_branch": {"1": 32, "2": 22, "3": 18, "4": 3, "5": 1, "6": 1, "7 to 120": 23}, "modes_that_carry_the_most_heat": [{"branch": 1, "at": "q = (1/5, 1/5, 0)", "equivalent_wavevectors": 12, "frequency_cm-1": 26, "speed_km_per_s": 2.9, "lifetime_ps": 120, "percent_of_heat": 17.8}, {"branch": 3, "at": "q = (1/5, 1/5, 0)", "equivalent_wavevectors": 12, "frequency_cm-1": 56, "speed_km_per_s": 6.1, "lifetime_ps": 27, "percent_of_heat": 17.6}, {"branch": 2, "at": "q = (1/5, 1/5, 0)", "equivalent_wavevectors": 12, "frequency_cm-1": 31, "speed_km_per_s": 3.5, "lifetime_ps": 45, "percent_of_heat": 10.0}, {"branch": 1, "at": "q = (2/5, 1/5, 1/5)", "equivalent_wavevectors": 24, "frequency_cm-1": 47, "speed_km_per_s": 3.0, "lifetime_ps": 30, "percent_of_heat": 6.8}, {"branch": 2, "at": "q = (2/5, 1/5, 1/5)", "equivalent_wavevectors": 24, "frequency_cm-1": 48, "speed_km_per_s": 2.9, "lifetime_ps": 23, "percent_of_heat": 5.0}, {"branch": 7, "at": "q = (2/5, 1/5, 1/5)", "equivalent_wavevectors": 24, "frequency_cm-1": 95, "speed_km_per_s": 3.7, "lifetime_ps": 8.9, "percent_of_heat": 3.1}, {"branch": 4, "at": "q = (2/5, 0, 0)", "equivalent_wavevectors": 6, "frequency_cm-1": 73, "speed_km_per_s": 4.1, "lifetime_ps": 20, "percent_of_heat": 2.4}, {"branch": 2, "at": "q = (2/5, 0, 0)", "equivalent_wavevectors": 6, "frequency_cm-1": 43, "speed_km_per_s": 3.4, "lifetime_ps": 26, "percent_of_heat": 2.3}], "heat_capacity_weighted_anharmonic_linewidth_percent_of_frequency": 1.7, "cubic_forces_at_classical_thermal_displacements_percent_of_harmonic": 14, "four_phonon_percent_of_heat_carrying_phonons_scattering": 2, "tunnelling_percent_of_conductivity": 9}, "structure": {"cell": {"a": 10.801}, "sites": [["La", "8a", 0, 0, 0], ["Y", "24d", 0.2787, 0, 0.25], ["O", "48e", 0.1046, 0.1466, 0.6312]], "relaxed_in": "r²SCAN", "starting_structure": "an ordered model of a disordered alloy, made by putting other elements into a structure from the Materials Project or the Crystallography Open Database and relaxing it with the learned potential PET-OMat"}, "ground_state": {"method": "r²SCAN", "program": "dft", "energy_above_hull_meV_per_atom": 26, "magnetic_order": "none"}, "notes_on_the_results": {"notes": ["The conductivity would be 2% higher without four-phonon scattering, and 1% higher in the relaxation-time approximation.", "Our own correction for the longest sound waves, which phono3py's mesh samples poorly, gives 20% of the conductivity.", "A separate calculation of its harmonic spectrum, by frozen waves, found no imaginary mode at its own wavevectors."]}, "run_times": {"this_property": ["Drawing of randomly displaced supercells: 3 s on 4 vCPUs (Intel Xeon).", "r²SCAN single point, 40 runs: from 13 s (120 atoms, 2 k-points) to 70 s (200 atoms, 4 k-points) on 16 vCPUs (AMD EPYC), summing to 22 min.", "r²SCAN DFPT permittivity and Born charges with their ground state (40 atoms, 3×3×3 k-mesh, 3×3×3 k-mesh for the density and further k-points of its own for the field's response): 27 s on 16 vCPUs (AMD EPYC).", "phono3py and FourPhonon, phonon Boltzmann transport with three-phonon scattering and randomly sampled four-phonon processes, after a fit of force constants to given forces (40 atoms, 125 three-phonon q-points): 3.0 min on 16 vCPUs (AMD EPYC).", "Together these used 6.8 vCPU-hours."]}}